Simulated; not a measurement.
{"formula": "Pt3In2", "space_group": "P6_3/mmc", "property": "lattice thermal conductivity", "of": {"temperature_K": 600}, "method": {"name": "the phonons' Boltzmann equation with three-phonon, four-phonon and isotope scattering but none by electrons, and wave-like tunnelling between branches, on forces from r²SCAN", "program": "The DFT code, phono3py 4.13 and FourPhonon 1.3, with our own scripts for the force constants", "known_error": "In our test on six metals, against the lattice's part in published calculations that have the electrons' scattering, three came within 15% and three were about 2 to 4 times too high, and four carbides and nitrides that we checked for their high values were 4 to 9 times too high."}, "notes": ["The conductivity is a mean over directions, for the perfect lattice as it is at 0 K, whether or not that survives to this temperature.", "The force constants were fitted to the forces in 50 randomly displaced supercells, without the long-range forces of Born charges, which need a gap.", "In r²SCAN the crystal has no gap, or one of under 0.1 eV. Heat that electrons carry, which is most of a good metal's, is left out, and so is their scattering of phonons. In our test, InAs, InSb and black phosphorus, whose calculated gaps are under 0.1 eV, came within 13% of their measured conductivities. Cu, TiC and θ-TaN came within 15% of the lattice's part in published calculations that have that scattering, but W was 4 times as high. Al was about 2 to 3.5 times as high as published even without it. TiN, HfN, TaC and NbC, which were checked for their high values, were 4 to 9 times as high as published lattice parts.", "The strongest bonds set the cubic forces' share, which says little of a loosely held atom.", "The carriers' medians are weighted by the heat that each mode carries, and that of the free path needn't be the product of the other two. These medians follow whichever modes still carry the heat, so more scattering can raise them.", "Branches are counted from the lowest at each wavevector.", "The phonons' mesh has 405 wavevectors, and a listed mode's share of the heat is that of all its equivalent wavevectors together. The modes nearest Γ also stand for the longer waves that the mesh misses, so their shares, and those of the lowest frequencies, depend on the mesh.", "Tunnelling between branches is in the conductivity, and is left out of the shares of the heat and of the medians. Tunnelling isn't calculated again for any figure in grains, with one isotope or without four-phonon scattering.", "The grains' walls are taken to scatter every phonon.", "The heat capacity and the diffusivity too are the vibrations' alone.", "The supercells' electrons are smeared by 0.2 eV, which weakens any anomaly that comes from the Fermi surface.", "Wavevectors q are in the reciprocal axes of the conventional cell.", "The values leave out spin–orbit coupling."], "caution": "Some of these results are doubtful; see the notes after them.", "structure": {"cell": {"a": 5.612, "c": 13.825}, "sites": [["Pt", "12k", 0.1657, 0.3314, 0.0905], ["In", "2b", 0, 0, 0.25], ["In", "2c", "1/3", "2/3", 0.25], ["In", "4f", "1/3", "2/3", 0.5823]], "relaxed_in": "r²SCAN", "starting_structure": "a calculated one from the Materials Project"}, "values": {"conductivity_W_per_m_K": 1.3, "conductivity_by_axis_W_per_m_K": {"a": 1.4, "b": 1.4, "c": 0.98}, "isotopically_pure_conductivity_W_per_m_K": 1.3, "conductivity_in_100_nm_grains_W_per_m_K": 1.1, "lattice_thermal_diffusivity_mm2_per_s": 0.58, "isochoric_heat_capacity_MJ_per_m3_K": 2.18, "heat_carriers": {"median_free_path_nm": 11, "median_speed_km_per_s": 1.8, "median_lifetime_ps": 5.8, "percent_of_heat_capacity_that_carries_half_the_heat": 0.89}, "frequency_below_which_heat_is_carried_cm-1": {"50%": 36, "90%": 103}, "percent_of_heat_by_frequency_cm-1": {"0 to 20": 20, "20 to 40": 32, "40 to 60": 24, "60 to 80": 9, "80 to 100": 4, "100 to 120": 6, "over 120": 5}, "percent_of_heat_by_branch": {"1": 20, "2": 20, "3": 14, "4": 12, "5": 6, "6": 3, "7 to 60": 26}, "modes_that_carry_the_most_heat": [{"branch": 4, "at": "q = (1/9, 0, 1/5)", "equivalent_wavevectors": 12, "frequency_cm-1": 35, "speed_km_per_s": 3.9, "lifetime_ps": 9.1, "percent_of_heat": 7.0}, {"branch": 3, "at": "q = (1/9, 0, 0)", "equivalent_wavevectors": 6, "frequency_cm-1": 33, "speed_km_per_s": 4.2, "lifetime_ps": 12, "percent_of_heat": 6.7}, {"branch": 1, "at": "q = (1/9, 0, 1/5)", "equivalent_wavevectors": 12, "frequency_cm-1": 19, "speed_km_per_s": 1.9, "lifetime_ps": 23, "percent_of_heat": 4.5}, {"branch": 2, "at": "q = (1/9, 0, 0)", "equivalent_wavevectors": 6, "frequency_cm-1": 17, "speed_km_per_s": 2.0, "lifetime_ps": 32, "percent_of_heat": 4.1}, {"branch": 2, "at": "q = (1/9, 0, 1/5)", "equivalent_wavevectors": 12, "frequency_cm-1": 19, "speed_km_per_s": 2.2, "lifetime_ps": 16, "percent_of_heat": 3.9}, {"branch": 1, "at": "q = (1/9, 0, 0)", "equivalent_wavevectors": 6, "frequency_cm-1": 13, "speed_km_per_s": 1.7, "lifetime_ps": 29, "percent_of_heat": 2.8}, {"branch": 5, "at": "q = (1/9, 0, 2/5)", "equivalent_wavevectors": 12, "frequency_cm-1": 43, "speed_km_per_s": 3.2, "lifetime_ps": 6.8, "percent_of_heat": 2.7}, {"branch": 3, "at": "q = (0, 0, 1/5)", "equivalent_wavevectors": 2, "frequency_cm-1": 18, "speed_km_per_s": 3.7, "lifetime_ps": 24, "percent_of_heat": 2.0}], "heat_capacity_weighted_anharmonic_linewidth_percent_of_frequency": 6.1, "cubic_forces_at_classical_thermal_displacements_percent_of_harmonic": 27, "four_phonon_percent_of_heat_carrying_phonons_scattering": 11, "tunnelling_percent_of_conductivity": 16}, "ground_state": {"method": "r²SCAN", "program": "dft", "energy_above_hull_meV_per_atom": 0, "magnetic_order": "none"}, "notes_on_the_results": {"notes": ["The conductivity would be 11% higher without four-phonon scattering, and unchanged in the relaxation-time approximation.", "Our own correction for the longest sound waves, which phono3py's mesh samples poorly, gives 12% of the conductivity.", "At 600 K its phonons are strongly damped. Heat then also shifts their frequencies, which is left out, and can change the value by a third or more.", "A separate calculation of its harmonic spectrum, by frozen waves, found no imaginary mode at its own wavevectors."]}, "run_times": {"this_property": ["Drawing of randomly displaced supercells: 2 s on 4 vCPUs (AMD EPYC).", "r²SCAN single point, 54 runs: from 38 s (60 atoms, 20 k-points) to 3.2 min (100 atoms, 36 k-points) on 16 vCPUs, summing to 84 min.", "phono3py and FourPhonon, phonon Boltzmann transport with three-phonon scattering and randomly sampled four-phonon processes, after a fit of force constants to given forces (20 atoms, 405 three-phonon q-points): 3.8 min on 16 vCPUs (Intel Xeon).", "Together these used 23 vCPU-hours."]}}